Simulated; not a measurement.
{"material": "amorphous SiO₂/largely crystalline HfO₂ with an oxide layer of 75% Ac and 25% Pb", "family": "dipole layers between amorphous silica and largely crystalline hafnia", "design": {"dopant": "Pb", "codopant": "Ac", "share": 75}, "added_cations_1e14_per_cm2": {"Ac": 5.44, "Pb": 1.81}, "method": "Learned potentials made this structure. NEP89 quenched the two films, and PET-MAD relaxed them, and then, with every mass set to 25 u, melted the middle of the stack at 5000 K, held it at 3200 K for 4.5 ps, cooled it to 1400 K in 9 ps and then to 100 K, and relaxed it. r²SCAN at 500 eV (PAW, Γ point, dipole correction) then relaxed it for up to 12 steps, towards 0.12 eV/Å. Atoms tagged 0 stayed where the potentials put them, and those tagged 2 moved as one body. The undoped stacks' and crystalline oxides' values were calculated beforehand in the DFT code, with the same PAW files. A threshold shift is the vacuum step of a blank, which is the same stack with a layer of HfO₂, less this stack's.", "check_against_measurements": "This method missed its check: for six elements, differences between mean shifts were 0.32 V off, where 0.25 was allowed and predicting no change gives 0.44. That supports a large change's direction, and not its size. The other quantities are unchecked. No measured shift was compared for Ac. No measured shift was compared for Pb.", "limits": "There is no silicon channel, gate metal or fixed charge, and the layer was put at the interface by hand. The potentials have no explicit long-range electrostatics. PET-MAD's energies favour large dipoles more than r²SCAN's do, so it probably exaggerates differences between layers. The slab's free faces can set its gap. The melt's height is fixed by an assumed volume for each oxide, which the added thickness mostly repeats.", "note": "This is one small glass. Its step scatters from glass to glass by 0.6 to 1.2 V, depending on the layer, so only the mean of many is a prediction. A state's shares are as the DFT code divides it among the atoms, and another division would give other shares.", "zero_of_the_shifts": "The blank only adds HfO₂ to HfO₂, which should shift nothing, yet its vacuum step lies 0.26 ± 0.05 V from that of the stack with no layer, for an unknown cause. So the zero of these shifts is unsure by about that much, and those from the blank were mostly more negative than the measured ones.", "threshold_shift_of_all_cells_V": {"mean": -0.815, "standard_error": 0.072, "cells": 127, "mean_from_the_stack_with_no_layer": -0.549}, "r2SCAN": {"vacuum_step_hafnia_less_silica_eV": -0.849, "slab_gap_eV": 4.005, "highest_filled_state_shares": {"Si": 0.0, "O": 0.96, "Hf": 0.04, "Ac": 0.0, "Pb": 0.0}, "lowest_empty_state_shares": {"Si": 0.01, "O": 0.48, "Hf": 0.45, "Ac": 0.06, "Pb": 0.01}, "threshold_shift_V": -1.292, "largest_force_left_eV_per_angstrom": 0.077, "dopants": {"Ac": {"effective_coordination_number": 6.35, "oxygen_bond_angstrom": 2.581, "share_of_its_oxygens_on_Si": 0.46, "share_of_its_oxygens_on_Hf": 0.58}, "Pb": {"effective_coordination_number": 3.35, "oxygen_bond_angstrom": 2.36, "share_of_its_oxygens_on_Si": 0.57, "share_of_its_oxygens_on_Hf": 0.43}}, "Si_O_Si_bridges": 42, "oxygens_on_one_Si": 12, "O_O_bonds": 0}, "structure_from_the_learned_potentials": {"cell_angstrom": [10.5, 10.5, 30.0], "elements": "Si Si O O O Si O Si Si O O Si O O Si O O O O O O Si O O Si Si Si Si O O O Si O O O O Si O Si O O O O O Si O O O Si O O Si O Si O O Si O O O Si O Si O O O O O Si O Si O Hf O Hf O O O O O O O O O Hf Hf Hf Hf O O O O O O O Hf Hf Hf O O O O O Hf Hf O O O O Hf O Hf O O O Hf O Hf Hf O Hf O O Hf O O O O Hf Hf Hf O Hf O O O O O Hf O Hf O O O O O Ac O Pb Ac O Ac Ac Ac Ac O O O O Pb O O O", "tags": "1101001110111000010010110100001001100010000000110111110001011111001110111111111111212121212221121122212222212222121221221212122121211121211112221111111111111111111", "positions_angstrom": [[0.226, 8.007, 12.122], [5.711, 7.491, 9.585], [6.332, 1.3, 5.266], [0.959, 6.58, 11.87], [5.314, 8.679, 8.474], [4.929, 1.329, 6.12], [5.182, 2.301, 11.353], [8.291, 4.463, 10.558], [6.573, 10.36, 16.886], [9.841, 3.925, 6.994], [6.697, 4.62, 11.026], [1.474, 0.389, 12.335], [1.006, 3.874, 11.419], [1.359, 10.039, 5.513], [8.41, 9.022, 7.46], [3.289, 8.158, 5.693], [5.456, 6.79, 6.49], [9.628, 5.44, 10.349], [3.045, 9.826, 7.706], [9.927, 9.384, 7.031], [4.431, 6.594, 10.08], [8.284, 3.799, 7.455], [2.86, 2.347, 10.176], [0.98, 5.957, 15.213], [10.483, 0.13, 6.158], [0.374, 7.472, 15.166], [7.74, 1.018, 6.041], [6.879, 6.454, 7.184], [4.402, 2.863, 6.2], [0.426, 1.409, 7.028], [0.728, 1.252, 11.157], [3.821, 6.833, 6.472], [3.861, 0.31, 5.43], [7.819, 5.603, 13.919], [0.986, 0.845, 13.791], [8.003, 7.577, 6.855], [0.567, 2.962, 7.42], [3.082, 6.84, 7.951], [1.278, 2.595, 10.424], [7.867, 2.301, 7.027], [8.279, 9.181, 9.052], [9.19, 0.723, 5.287], [6.716, 6.516, 8.803], [3.444, 5.372, 5.846], [4.472, 10.071, 8.479], [1.948, 3.514, 6.845], [9.027, 3.423, 14.601], [4.324, 0.108, 10.007], [2.856, 9.693, 6.076], [10.222, 7.931, 13.689], [6.618, 3.354, 13.328], [3.364, 5.796, 9.115], [6.657, 8.037, 10.8], [8.104, 4.061, 13.425], [8.104, 3.951, 9.047], [0.556, 2.949, 9.038], [3.469, 4.04, 6.795], [7.618, 9.701, 15.825], [7.447, 10.14, 6.822], [0.86, 3.481, 16.482], [5.663, 3.738, 11.997], [3.104, 0.704, 12.216], [0.699, 5.368, 10.812], [1.473, 8.513, 15.675], [3.98, 4.497, 8.301], [5.157, 0.792, 7.654], [1.904, 5.516, 9.74], [1.224, 9.288, 12.037], [3.92, 1.374, 10.936], [7.414, 4.981, 6.759], [8.092, 8.915, 10.675], [9.447, 8.06, 11.135], [9.357, 3.898, 19.654], [4.992, 5.627, 19.1], [7.772, 6.756, 20.555], [3.527, 3.954, 15.829], [9.403, 7.868, 20.955], [5.171, 8.002, 14.086], [7.425, 7.756, 18.805], [10.346, 5.345, 18.563], [7.647, 5.13, 19.227], [2.608, 0.119, 20.684], [2.383, 9.545, 24.725], [5.895, 7.406, 21.073], [2.381, 2.861, 23.2], [4.471, 2.428, 16.737], [5.88, 8.11, 23.205], [1.012, 1.628, 17.236], [4.131, 6.707, 22.719], [5.703, 2.996, 20.985], [9.382, 9.541, 24.73], [7.631, 9.229, 22.912], [2.38, 1.485, 24.672], [1.119, 0.074, 18.668], [7.759, 2.65, 19.177], [4.133, 0.196, 24.297], [4.006, 6.646, 20.622], [0.555, 6.525, 20.553], [2.382, 6.736, 24.675], [0.631, 9.228, 22.909], [0.634, 6.708, 22.718], [9.393, 0.131, 20.224], [0.631, 3.979, 22.907], [5.881, 2.862, 23.2], [7.632, 0.194, 24.298], [2.379, 4.294, 24.726], [7.63, 6.709, 22.719], [2.329, 5.563, 20.071], [4.13, 1.458, 22.716], [7.632, 5.445, 24.298], [0.634, 1.457, 22.714], [9.382, 2.861, 23.199], [9.48, 2.528, 21.136], [5.883, 4.29, 24.729], [0.39, 2.577, 18.989], [4.131, 5.445, 24.3], [7.633, 1.457, 22.715], [5.626, 7.314, 17.829], [0.632, 5.444, 24.297], [9.382, 6.732, 24.672], [0.719, 1.31, 20.572], [4.132, 3.979, 22.911], [10.032, 0.697, 16.434], [9.382, 8.111, 23.204], [2.307, 7.895, 21.113], [4.135, 9.231, 22.908], [9.382, 1.481, 24.668], [6.054, 3.723, 17.078], [2.383, 8.111, 23.202], [4.162, 1.522, 20.653], [0.632, 0.196, 24.296], [4.338, 2.493, 18.738], [6.038, 3.829, 19.1], [5.787, 0.359, 20.547], [5.881, 9.539, 24.734], [7.358, 0.228, 18.241], [9.382, 4.292, 24.727], [2.341, 2.574, 21.081], [7.653, 1.071, 20.439], [3.972, 6.924, 16.545], [2.312, 9.091, 19.464], [5.883, 1.479, 24.667], [7.632, 3.979, 22.91], [5.879, 6.73, 24.675], [7.918, 9.869, 11.95], [8.807, 3.75, 11.97], [8.684, 5.21, 16.486], [4.477, 4.612, 12.588], [1.528, 3.782, 14.369], [5.068, 5.598, 14.723], [5.4, 9.222, 17.148], [2.12, 5.487, 17.531], [3.667, 9.283, 15.357], [9.367, 9.247, 18.056], [7.481, 8.282, 13.875], [2.86, 1.144, 16.547], [3.95, 8.034, 19.092], [0.877, 7.796, 18.928], [9.539, 7.436, 16.098], [9.257, 1.02, 14.375], [5.682, 0.977, 16.077], [9.467, 5.32, 21.031], [6.706, 6.532, 16.353]]}, "structure_after_r2SCAN": {"cell_angstrom": [10.5, 10.5, 30.0], "elements": "Si Si O O O Si O Si Si O O Si O O Si O O O O O O Si O O Si Si Si Si O O O Si O O O O Si O Si O O O O O Si O O O Si O O Si O Si O O Si O O O Si O Si O O O O O Si O Si O Hf O Hf O O O O O O O O O Hf Hf Hf Hf O O O O O O O Hf Hf Hf O O O O O Hf Hf O O O O Hf O Hf O O O Hf O Hf Hf O Hf O O Hf O O O O Hf Hf Hf O Hf O O O O O Hf O Hf O O O O O Ac O Pb Ac O Ac Ac Ac Ac O O O O Pb O O O", "tags": "1101001110111000010010110100001001100010000000110111110001011111001110111111111111212121212221121122212222212222121221221212122121211121211112221111111111111111111", "positions_angstrom": [[0.205, 8.02, 12.06], [5.719, 7.5, 9.595], [6.332, 1.3, 5.266], [0.954, 6.588, 11.855], [5.314, 8.679, 8.474], [4.929, 1.329, 6.12], [5.22, 2.23, 11.247], [8.28, 4.447, 10.553], [6.355, 10.367, 16.682], [9.841, 3.925, 6.994], [6.681, 4.629, 10.966], [1.446, 0.379, 12.29], [1.011, 3.879, 11.394], [1.359, 10.039, 5.513], [8.41, 9.022, 7.46], [3.289, 8.158, 5.693], [5.456, 6.79, 6.49], [9.617, 5.426, 10.373], [3.045, 9.826, 7.706], [9.927, 9.384, 7.031], [4.434, 6.607, 10.074], [8.284, 3.799, 7.455], [2.859, 2.341, 10.149], [0.581, 5.88, 15.141], [10.483, 0.13, 6.158], [0.162, 7.456, 15.091], [7.74, 1.018, 6.041], [6.879, 6.454, 7.184], [4.402, 2.863, 6.2], [0.426, 1.409, 7.028], [0.713, 1.251, 11.116], [3.821, 6.833, 6.472], [3.861, 0.31, 5.43], [7.802, 5.556, 13.765], [0.925, 0.787, 13.739], [8.003, 7.577, 6.855], [0.567, 2.962, 7.42], [3.082, 6.84, 7.951], [1.282, 2.594, 10.415], [7.867, 2.301, 7.027], [8.279, 9.181, 9.052], [9.19, 0.723, 5.287], [6.716, 6.516, 8.803], [3.444, 5.372, 5.846], [4.472, 10.071, 8.479], [1.948, 3.514, 6.845], [8.865, 3.31, 14.528], [4.283, 0.072, 9.999], [2.856, 9.693, 6.076], [10.151, 7.99, 13.593], [6.487, 3.372, 13.236], [3.368, 5.799, 9.124], [6.666, 8.048, 10.799], [8.009, 3.998, 13.34], [8.104, 3.951, 9.047], [0.556, 2.949, 9.038], [3.469, 4.04, 6.795], [7.468, 9.753, 15.675], [7.447, 10.14, 6.822], [0.669, 3.447, 16.358], [5.601, 3.714, 11.856], [3.08, 0.712, 12.198], [0.698, 5.372, 10.804], [1.32, 8.383, 15.674], [3.98, 4.497, 8.301], [5.157, 0.792, 7.654], [1.898, 5.53, 9.724], [1.232, 9.278, 11.952], [3.904, 1.356, 10.912], [7.414, 4.981, 6.759], [8.102, 8.93, 10.665], [9.454, 8.046, 11.047], [9.138, 3.865, 19.466], [4.787, 5.605, 18.866], [7.552, 6.734, 20.316], [3.292, 3.89, 15.56], [9.189, 7.83, 20.715], [5.031, 7.955, 13.894], [7.213, 7.715, 18.582], [10.182, 5.334, 18.438], [7.43, 5.097, 19.028], [2.413, 0.084, 20.43], [2.158, 9.492, 24.484], [5.676, 7.391, 20.848], [2.156, 2.808, 22.958], [4.246, 2.394, 16.506], [5.655, 8.057, 22.964], [0.812, 1.587, 17.068], [3.906, 6.654, 22.478], [5.51, 2.944, 20.744], [9.158, 9.488, 24.489], [7.406, 9.176, 22.671], [2.155, 1.432, 24.431], [0.858, 0.045, 18.497], [7.55, 2.642, 18.911], [3.908, 0.143, 24.056], [3.796, 6.634, 20.373], [0.325, 6.475, 20.293], [2.156, 6.683, 24.434], [0.406, 9.176, 22.668], [0.409, 6.655, 22.477], [9.132, 0.115, 20.038], [0.406, 3.926, 22.666], [5.656, 2.809, 22.958], [7.407, 0.142, 24.057], [2.154, 4.241, 24.485], [7.405, 6.656, 22.478], [2.132, 5.536, 19.893], [3.905, 1.405, 22.474], [7.407, 5.392, 24.057], [0.409, 1.404, 22.473], [9.157, 2.808, 22.958], [9.243, 2.496, 20.917], [5.658, 4.237, 24.487], [0.165, 2.541, 18.801], [3.906, 5.392, 24.059], [7.408, 1.404, 22.474], [5.433, 7.286, 17.565], [0.407, 5.392, 24.056], [9.157, 6.679, 24.431], [0.481, 1.255, 20.34], [3.907, 3.926, 22.67], [9.846, 0.678, 16.246], [9.157, 8.058, 22.962], [2.098, 7.888, 20.869], [3.91, 9.178, 22.667], [9.156, 1.428, 24.427], [5.806, 3.724, 16.832], [2.158, 8.059, 22.961], [3.937, 1.492, 20.404], [0.407, 0.143, 24.054], [4.12, 2.471, 18.507], [5.824, 3.803, 18.843], [5.533, 0.308, 20.339], [5.656, 9.486, 24.492], [7.08, 0.24, 18.072], [9.157, 4.239, 24.485], [2.112, 2.533, 20.851], [7.384, 1.048, 20.164], [3.811, 6.858, 16.304], [2.103, 9.05, 19.211], [5.658, 1.426, 24.426], [7.407, 3.926, 22.668], [5.654, 6.678, 24.433], [7.969, 9.914, 11.9], [8.747, 3.637, 11.908], [8.566, 5.188, 16.326], [4.34, 4.542, 12.312], [1.282, 3.704, 14.253], [4.906, 5.534, 14.507], [5.209, 9.202, 16.918], [1.987, 5.477, 17.352], [3.48, 9.269, 15.106], [9.149, 9.25, 17.863], [7.372, 8.183, 13.826], [2.662, 1.087, 16.398], [3.722, 7.986, 18.82], [0.668, 7.767, 18.695], [9.254, 7.518, 15.903], [9.076, 0.94, 14.19], [5.47, 0.968, 15.851], [9.238, 5.282, 20.846], [6.546, 6.533, 16.107]]}, "run_times": ["melt and quench of 2 cells with the learned potential PET-MAD, 64 runs (163 atoms): 2,033 to 6,212 s each on 4 vCPUs (AMD EPYC, Intel Xeon).", "r²SCAN relaxation, 128 runs (163 atoms): 341 to 1,994 s each on 16 vCPUs (AMD EPYC, Intel Xeon).", "HSE06 single point, 4 runs (163 atoms): 802 to 1,280 s each on 16 vCPUs (AMD EPYC, Intel Xeon)."]}